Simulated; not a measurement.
{"formula": "CaWO4", "space_group": "I4_1/a", "property": "point defect", "of": {"defect": "C on O's site"}, "method": {"name": "r²SCAN supercell at one k-point, searched from several starting structures in PBEsol, corrected for its size, and set against HSE06's band edges", "program": "VASP 6.6.1, with our DFT code for the band edges and the permittivity, and pydefect 0.10.1 for the correction", "known_error": "Twenty-four acceptors' levels were 0.26 eV from measured ones on average, and mostly too deep; formation energies were 0.5 eV off for Schottky and Frenkel pairs, nearly all in halides, and a like calculation of neutral oxygen vacancies was 0.8 eV off."}, "notes": ["The band edges are HSE06's, by our DFT code, 5.7 eV apart. Aligned by the mean electrostatic potential, HSE06's valence-band top lies 0.70 eV below r²SCAN's, and its conduction-band bottom 0.45 eV above r²SCAN's, whose gap is 4.53 eV with the supercell's settings. These values leave out spin–orbit coupling, which narrows the ground state's gap by 0.04 eV. Unless it is said below, a deep level stays put while those edges move, so its depth changes by that edge's shift.", "The remaining notes are on the crystal's structure and ground state.", "In a wide-gap oxide of Ti, V, Nb, Ta, Mo or W, the gap in r²SCAN is typically 0 to 15% below the measured edge of absorption, by our tests."], "caution": "Some of these results are doubtful; see the notes after them.", "structure": {"origin_choice": 2, "cell": {"a": 5.243, "c": 11.341}, "sites": [["Ca", "4a", 0, 0.25, 0.125], ["W", "4b", 0, 0.25, 0.625], ["O", "16f", 0.1535, 0.0087, 0.711]], "relaxed_in": "r²SCAN", "starting_structure": "a calculated one from the Materials Project"}, "values": {"stable_charges": null, "transition_levels": null, "formation_energy_with_fermi_level_at_valence_band_top_eV": null, "formation_energy_with_fermi_level_in_mid_gap_eV": null}, "ground_state": {"method": "r²SCAN", "program": "our DFT code", "energy_above_hull_meV_per_atom": 0, "magnetic_order": "none"}, "notes_on_the_results": {"notes": ["Charges from +4 to −2 were calculated, in a supercell of 60 atoms whose images lie 10.0 Å apart. There, at one mean-value k-point, away from Γ, VASP relaxed 22 defect structures with PBEsol, and then, with r²SCAN, the best at each charge that the defect held. A relaxation stops, often at its first step in the second functional, once it is predicted to gain under 4 meV more in the first or 8 meV in the second, and that gain is counted. One that runs out of steps may have up to 50 meV left. The size correction (after Kumagai and Oba) uses a static permittivity of 9.3 to 10.9 by axis. Of two sites it is on the one that is lowest at a charge of −2, by 0.00 eV in PBEsol. Its other charges were started only there, and on another site its levels may differ.", "The defect's levels aren't settled, since at a charge of +4 the whole cell rearranged. Started from the same rearrangement, the perfect supercell gains nothing that matters in PBEsol, so the rearrangement is the defect's own, and reaches too far for this cell.", "The study goes on without counting those runs of the defect, so none of the numbers below is settled. As the Fermi level rises through the gap, the defect's charge goes from +4 to +3, then +2, then +1, then 0, then −1, then −2. (+4/+3) lies 1.79 eV above the valence-band top and 3.89 eV below the conduction-band bottom. (+3/+2) lies 2.28 eV above the valence-band top and 3.40 eV below the conduction-band bottom. (+2/+1) lies 2.71 eV above the valence-band top and 2.98 eV below the conduction-band bottom. (+1/0) lies 3.19 eV above the valence-band top and 2.50 eV below the conduction-band bottom. (0/−1) lies 3.49 eV above the valence-band top and 2.19 eV below the conduction-band bottom. (−1/−2) lies 3.69 eV above the valence-band top and 2.00 eV below the conduction-band bottom.", "At a charge of −2, it has 2 W at 1.84 to 2.17 Å, where O had 1 W at 1.79 Å, and lies 0.4 Å off the site. At a charge of −1, with one unpaired electron and 70% of the atoms' spin on one C and one O, it has 2 W at 1.89 to 2.30 Å, where O had 1 W at 1.79 Å, and lies 0.4 Å off the site. At a charge of 0, it has 1 O at 1.50 Å and 1 W at 1.93 Å, where O had 1 W at 1.79 Å, and lies 1.1 Å off the site. At a charge of +1, with one unpaired electron and 60% of the atoms' spin on one C and one W, it has 1 O at 1.37 Å, where O had 1 W at 1.79 Å, and lies 1.2 Å off the site. At a charge of +2, it has 2 O at 1.41 to 1.51 Å, where O had 1 W at 1.79 Å, and lies 1.2 Å off the site.", "Formation energy, not settled: 4.51 eV with the Fermi level in mid-gap (−5.12 eV at the valence-band top and 0.67 eV at the conduction-band bottom), under the conditions of growth that favour the defect most, with chemical potentials, counted from the elements at 0 K, of 0.00 eV for C and −3.41 eV for O, in equilibrium with elemental C, solid WC from the Materials Project and solid Ca₃WO₆ from the Materials Project. Where the energy is below zero, the defect would form until it had moved the Fermi level.", "At a charge of +2 the defect can capture an electron from the conduction-band bottom, which frees 2.98 eV. Its luminescence isn't settled, since its levels aren't, so these numbers are only for information. The atoms then rearrange, by 12.3 amu^½ Å in mass-weighted distance, and give 1.92 eV to phonons, so the emission peaks at 1.06 eV. Of that relaxation, 0.23 eV is the correction for the cell's size, mostly for the ions' polarisation beyond it. The motion and its forces are only those within the cell. An atom moves by 1.5 Å or more, so that distance is too long if a like site lies nearer. By the forces that set off that motion, the phonons' mean energy is 31 meV, and so the Huang–Rhys factor is 61. That makes the band 0.58 eV wide at half its height in the cold, and 0.78 eV at 300 K. The two states' parabolas cross 0.15 eV up, which is the classical barrier to capture without light. Any error in HSE06's gap passes into these energies.", "At a charge of +4 at least one starting structure didn't settle, or rearranged the whole cell, and is left out.", "These further numbers aren't settled. Another state at a charge of +4 isn't counted, since the whole cell rearranged. If it is counted, then by r²SCAN's own states, at +4, +3, +2, +1, 0, −1 and −2, (+4/+2) lies 2.40 eV above the valence-band top.", "No charge more positive than +4 was calculated, though it may reach one, so a level may be missing, and the formation energy too high. Only the nearest neighbours are listed, so longer bonds may be left out.", "The remaining notes are on the crystal's structure and ground state.", "The crystal's relaxation began in space group C2/c with 12 atoms in the primitive cell, and ended within 0.03 Å of the higher symmetry of space group I4_1/a.", "An estimate puts this formula's other structure higher. It rests on a stored DFT result in our DFT code's r²SCAN+rVV10, shifted by a fit to the scale of our DFT code's r²SCAN. Only the shift depends on a structure that a learned potential relaxed."]}, "run_times": {"this_property": ["Our DFT code, r²SCAN single point, 2 runs (12 atoms): 8 s (60 k-points) and 14 s (245 k-points) on 4 vCPUs (AMD EPYC).", "Our DFT code, HSE06 single point with band energies (12 atoms, 32 k-points, bands at 2 k-points): 32 s on 16 vCPUs (AMD EPYC).", "Our DFT code, r²SCAN single point with band energies (12 atoms, 128 k-points, bands at 4 k-points): 10 s on 4 vCPUs (AMD EPYC).", "Our DFT code, r²SCAN DFPT Γ-point phonons, permittivity and Born charges with their ground state (12 atoms, 60 k-points, 60-point k-mesh for the density and further k-points of its own for the field's response): 18 s on 16 vCPUs (AMD EPYC).", "pydefect, finite-size charge corrections, 28 runs: 2 to 3 s each on 4 vCPUs (AMD EPYC), summing to 62 s.", "Its runs, timed or not, include those on the perfect crystal, and any on an element, but not those behind its hull of competing phases."]}}